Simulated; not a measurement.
{"formula": "HgCdS2", "space_group": "Pna2_1", "property": "band gap", "method": {"name": "HSE06, without phonons or spin–orbit coupling, but for the values that name the coupling", "program": "dft", "known_error": "In our tests on 150 semiconductors to which it gave 1 to 4 eV, HSE06 missed the measured gap by 0.3 eV on average, and was up to about 1 eV too narrow in ionic ones."}, "notes": ["The change that spin–orbit coupling makes to the gap is from HSE06 made self-consistent with it."], "values": {"band_gap_eV": 1.32, "gap_type": "direct", "valence_top_at": "Γ", "conduction_bottom_at": "Γ", "least_direct_gap_eV": 1.32, "band_gap_with_spin_orbit_eV": 1.31, "least_direct_gap_with_spin_orbit_eV": 1.31}, "structure": {"cell": {"a": 7.2, "b": 8.304, "c": 6.777}, "sites": [["Hg", "4a", 0.0834, 0.1245, 0], ["Cd", "4a", 0.0838, 0.6245, 0.0002], ["S", "4a", 0.0821, 0.6237, 0.6261], ["S", "4a", 0.0844, 0.1269, 0.6224]], "relaxed_in": "r²SCAN+rVV10", "starting_structure": "a calculated one from the Alexandria database"}, "ground_state": {"method": "r²SCAN+rVV10", "program": "dft", "energy_above_hull_meV_per_atom": 25, "band_gap_eV": 0.7, "band_gap_with_spin_orbit_eV": 0.67, "magnetic_order": "none"}, "run_times": {"this_property": ["HSE06 single point with band energies (16 atoms, 54 k-points, bands at 3 k-points): 51 s on 32 vCPUs (AMD EPYC).", "HSE06 single point (16 atoms, 12 k-points): 21 s on 16 vCPUs (AMD EPYC).", "HSE06+SOC single point (16 atoms, 12 k-points): 2.2 min on 16 vCPUs (AMD EPYC).", "Together these used 69 vCPU-minutes."]}}